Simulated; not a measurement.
{"formula": "Sr3In(BO3)3", "space_group": "R-3", "property": "relaxed structure and formation energy", "method": {"name": "r²SCAN", "program": "dft", "known_error": "On oxides and halides in our tests, it missed measured formation enthalpies by 0.07 eV per atom and volumes by 1% on average. Its competing phases and elements may have used any of our builds. Put on one zero, their energies agreed within 0.13 meV per atom in nine of ten, but about one magnetic run in fifty ended in another state."}, "notes": ["A learned potential took the relaxation's first steps, and DFT finished it. No distortion of lower symmetry was looked for, except any that an order of spins or orbitals brings, so the crystal may be unstable against one.", "The hull is built from a list of measured and predicted phases of these elements, in the same method. Most of those were relaxed by a learned potential and then loosely by DFT, which in a few left the potential's cell as it was.", "A label such as In1 counts that element's sites, in the structure's order.", "Our list of phases has no other structure of this formula, so none was compared.", "The gap in r²SCAN is typically 20 to 30% too narrow, by our tests."], "structure": {"cell": {"a": 12.188, "c": 9.195}, "sites": [["Sr", "18f", 0.0398, 0.4696, 0.3071], ["In", "3a", 0, 0, 0], ["In", "3b", 0, 0, 0.5], ["B", "18f", 0.0566, 0.1944, 0.2348], ["O", "18f", 0.0055, 0.2634, 0.1825], ["O", "18f", 0.0327, 0.8768, 0.1457], ["O", "18f", 0.0518, 0.1711, 0.383]], "relaxed_in": "r²SCAN", "before_relaxation": {"source": "a calculated one from the Materials Cloud three-dimensional crystals database, as copied in the data set Massive Atomic Diversity", "space_group": "R-3", "cell": {"a": 12.118, "c": 9.173}, "sites": [["Sr", "18f", 0.0395, 0.4691, 0.3063], ["In", "3a", 0, 0, 0], ["In", "3b", 0, 0, 0.5], ["B", "18f", 0.0563, 0.1945, 0.2347], ["O", "18f", 0.0057, 0.2644, 0.1805], ["O", "18f", 0.0308, 0.8754, 0.1469], ["O", "18f", 0.0514, 0.1727, 0.3842]]}}, "values": {"formation_energy_eV_per_atom": -2.862, "energy_above_hull_meV_per_atom": 0, "cohesive_energy_eV_per_atom": 6.11, "band_gap_eV": 4.51, "gap_is_direct": false, "least_direct_gap_eV": 4.65, "density_g_per_cm3": 4.67, "volume_Å3_per_atom": 12.32, "magnetic_order": "none", "dimensions_of_bonding": 3, "is_polar": false, "nearest_neighbours_Å": {"B–O": 1.36, "In–O": 2.14, "Sr–O": 2.49}, "neighbours": {"Sr": "9 O at 2.49 to 2.83 Å", "In1": "6 O at 2.19 Å [InO₆ octahedron, angles 87 to 93°]", "In2": "6 O at 2.14 Å [InO₆ octahedron, angles 83 to 97°]", "B": "3 O (1 at 1.36 and 2 at 1.39 Å)", "O1": "1 B at 1.36 Å and 4 Sr at 2.49 to 2.83 Å", "O2": "1 B at 1.39 Å, 1 In at 2.19 Å (B–O–In 113°) and 2 Sr at 2.54 and 2.72 Å", "O3": "1 B at 1.39 Å, 1 In at 2.14 Å (B–O–In 131°) and 3 Sr (1 at 2.70, 1 at 2.71 and 1 at 2.81 Å)"}, "shortest_distances_of_other_pairs_Å": {"Sr–B": 2.91, "Sr–In": 3.41, "Sr–Sr": 3.85}, "lowest_mixture_of_other_formulas": [{"formula": "Sr3(BO3)2", "space_group": "R-3c", "share_of_atoms": 0.516, "formation_energy_eV_per_atom": -3.097, "structure_is_from": "the Materials Project"}, {"formula": "SrB2O4", "space_group": "P2_1/c", "share_of_atoms": 0.328, "formation_energy_eV_per_atom": -2.923, "structure_is_by_analogy": true}, {"formula": "In2O3", "space_group": "Ia-3", "share_of_atoms": 0.156, "formation_energy_eV_per_atom": -1.851, "structure_is_from": "the Materials Project"}], "energy_above_that_mixture_meV_per_atom": -17}, "notes_on_the_results": {"notes": ["Through its 9 O, Sr shares faces with 2 Sr and 1 In, edges with 5 Sr and 3 B, and corners with 4 Sr, 2 In and 3 B. Through its 6 O, In1 shares corners with 12 Sr and 6 B. Through its 6 O, In2 shares faces with 6 Sr, and corners with 6 B. Through its 3 O, B shares edges with 3 Sr, and corners with 3 Sr and 2 In.", "The formation energy is relative to fcc Sr (ferromagnetic in r²SCAN, unlike the real metal; the moments lower that metal by about 8 meV per Sr atom), tetragonal In, α-rhombohedral B and O₂ molecules.", "The SrB₂O₄ in the mixture lies 7 meV per atom below a measured form, which is in space group Pbcn (COD 2004652).", "The relaxed crystal is itself among the listed phases, one built by analogy with a form of Ba₃InB₃O₉.", "No moments survive from a start with parallel spins.", "The band gap is indirect, from a point near k = (0.41, 0.41, 0.39) to Γ. The least direct gap lies at Γ. Here k is in the reciprocal axes of the conventional cell."]}, "run_times": {"relaxation_and_ground_state": ["The learned potential PET-MAD, first guess at the structure, which DFT may not use (32 atoms): 10 s on 4 vCPUs (Intel Xeon).", "r²SCAN single point, 2 runs (32 atoms): 7 s (3×3×3 k-mesh, spin-polarised) and 9 s (100 k-points) on 16 vCPUs (AMD EPYC).", "r²SCAN relaxation (32 atoms, 3×3×3 k-mesh, 5 steps): 9 s on 16 vCPUs (AMD EPYC).", "r²SCAN single point with band energies, 2 runs (32 atoms, 3×3×3 k-mesh, bands at 51 k-points): 11 to 12 s each on 16 vCPUs (AMD EPYC).", "Together these used 13 vCPU-minutes."]}}